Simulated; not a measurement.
{"material": "amorphous SiO₂/largely crystalline HfO₂ with an oxide layer of 50% Ta and 50% V", "family": "dipole layers between amorphous silica and largely crystalline hafnia", "design": {"dopant": "Ta", "codopant": "V", "share": 50}, "added_cations_1e14_per_cm2": {"Ta": 3.63, "V": 3.63}, "method": "Learned potentials made this structure. NEP89 quenched the two films, and PET-MAD relaxed them, and then, with every mass set to 25 u, melted the middle of the stack at 5000 K, held it at 3200 K for 4.5 ps, cooled it to 1400 K in 9 ps and then to 100 K, and relaxed it. r²SCAN at 500 eV (PAW, Γ point, dipole correction) then relaxed it for up to 12 steps, towards 0.12 eV/Å. Atoms tagged 0 stayed where the potentials put them, and those tagged 2 moved as one body. The undoped stacks' and crystalline oxides' values were calculated beforehand in the DFT code, with the same PAW files. A threshold shift is the vacuum step of a blank, which is the same stack with a layer of HfO₂, less this stack's.", "check_against_measurements": "This method missed its check: for six elements, differences between mean shifts were 0.32 V off, where 0.25 was allowed and predicting no change gives 0.44. That supports a large change's direction, and not its size. The other quantities are unchecked. No measured shift was compared for V.", "limits": "There is no silicon channel, gate metal or fixed charge, and the layer was put at the interface by hand. The potentials have no explicit long-range electrostatics. PET-MAD's energies favour large dipoles more than r²SCAN's do, so it probably exaggerates differences between layers. The slab's free faces can set its gap. The melt's height is fixed by an assumed volume for each oxide, which the added thickness mostly repeats.", "note": "This is one small glass. Its step scatters from glass to glass by 0.6 to 1.2 V, depending on the layer, so only the mean of many is a prediction. A state's shares are as the DFT code divides it among the atoms, and another division would give other shares.", "zero_of_the_shifts": "The blank only adds HfO₂ to HfO₂, which should shift nothing, yet its vacuum step lies 0.26 ± 0.05 V from that of the stack with no layer, for an unknown cause. So the zero of these shifts is unsure by about that much, and those from the blank were mostly more negative than the measured ones.", "threshold_shift_of_all_cells_V": {"mean": -0.324, "standard_error": 0.056, "cells": 124, "mean_from_the_stack_with_no_layer": -0.07}, "r2SCAN": {"vacuum_step_hafnia_less_silica_eV": -1.599, "slab_gap_eV": 2.441, "highest_filled_state_shares": {"Si": 0.0, "O": 0.94, "Hf": 0.04, "V": 0.01, "Ta": 0.01}, "lowest_empty_state_shares": {"Si": 0.01, "O": 0.27, "Hf": 0.01, "V": 0.69, "Ta": 0.01}, "threshold_shift_V": 0.227, "largest_force_left_eV_per_angstrom": 0.106, "dopants": {"Ta": {"effective_coordination_number": 4.94, "oxygen_bond_angstrom": 1.933, "share_of_its_oxygens_on_Si": 0.0, "share_of_its_oxygens_on_Hf": 0.81}, "V": {"effective_coordination_number": 3.97, "oxygen_bond_angstrom": 1.718, "share_of_its_oxygens_on_Si": 0.29, "share_of_its_oxygens_on_Hf": 0.41}}, "Si_O_Si_bridges": 44, "oxygens_on_one_Si": 8, "O_O_bonds": 0}, "structure_from_the_learned_potentials": {"cell_angstrom": [10.5, 10.5, 30.0], "elements": "Si Si Si O Si O Si O O O O Si Si Si Si O O Si O Si Si O O Si O Si O O Si O O Si O Si O Si Si O Si Si Si O O O O O O O O Si O O O O Si O O O O O O O O O O O O O O O O O O Hf Hf O O O O O O O O O Hf O O O O O O O O Hf O O O Hf O Hf O O Hf O Hf Hf Hf O O O Hf O O Hf Hf O O Hf O O Hf Hf O O O Hf Hf O O Hf Hf O Hf O O O O Hf Hf O O Hf O O V O O O O Ta V O V V Ta O O O O O O Ta O O O O O O O O O Ta", "tags": "1011110001110111010111011010011010000100011100000101010010010000010101112111121121112221222121112212112211222222221122221121211112112121121212211111111111111111111111111111", "positions_angstrom": [[3.027, 6.611, 11.45], [4.583, 10.281, 6.201], [5.853, 5.885, 11.231], [8.969, 9.975, 12.049], [9.772, 10.255, 10.699], [8.337, 3.931, 10.164], [7.96, 3.932, 8.587], [3.571, 0.845, 5.443], [2.392, 4.998, 7.705], [4.606, 9.529, 12.528], [6.033, 6.724, 9.835], [8.224, 5.662, 13.4], [2.43, 1.911, 5.96], [1.984, 1.088, 11.324], [4.592, 3.186, 10.44], [2.96, 0.882, 10.012], [4.439, 0.126, 7.804], [1.837, 3.999, 11.266], [9.932, 1.533, 7.46], [9.461, 4.827, 10.904], [8.309, 0.313, 13.242], [4.541, 6.442, 11.976], [4.771, 2.489, 8.982], [3.055, 9.231, 12.916], [5.648, 4.33, 10.811], [3.667, 1.329, 8.606], [3.094, 6.556, 9.826], [2.744, 3.464, 5.532], [8.448, 7.494, 6.758], [8.821, 7.104, 13.938], [2.33, 0.116, 12.539], [3.612, 7.319, 6.488], [2.111, 5.392, 12.048], [7.721, 10.218, 6.02], [0.664, 5.128, 5.839], [2.115, 6.365, 8.537], [6.062, 6.389, 8.227], [9.018, 1.717, 13.487], [2.249, 4.91, 6.08], [8.604, 1.15, 8.313], [9.87, 1.815, 5.856], [3.113, 3.84, 10.282], [10.225, 8.799, 10.187], [9.124, 6.374, 10.458], [9.361, 3.34, 5.518], [0.924, 1.578, 5.391], [7.606, 2.42, 8.128], [9.434, 7.773, 8.036], [8.337, 8.736, 5.718], [9.942, 7.387, 9.492], [4.711, 6.505, 7.366], [4.716, 2.059, 11.632], [7.852, 10.403, 7.632], [6.092, 0.002, 10.495], [9.651, 4.77, 6.262], [9.295, 4.494, 7.834], [0.694, 6.454, 9.197], [6.132, 10.405, 5.674], [3.072, 6.178, 5.432], [9.321, 4.799, 12.532], [4.128, 8.732, 5.902], [7.008, 7.414, 7.452], [8.808, 6.131, 5.928], [6.715, 4.896, 8.216], [2.352, 7.602, 7.498], [0.54, 0.693, 10.805], [8.712, 0.802, 5.276], [2.47, 8.023, 11.991], [2.51, 1.845, 7.587], [8.813, 0.684, 9.808], [7.036, 5.968, 12.344], [0.393, 4.169, 10.553], [8.623, 1.682, 24.65], [5.894, 5.243, 19.412], [8.698, 10.409, 20.443], [3.645, 8.66, 20.606], [1.6, 6.198, 14.669], [8.592, 3.433, 22.696], [6.826, 1.387, 17.619], [9.031, 8.708, 19.016], [0.938, 8.668, 24.724], [6.104, 5.387, 17.23], [9.844, 5.267, 21.042], [4.186, 6.742, 19.031], [4.747, 5.171, 23.18], [8.626, 8.675, 24.66], [8.59, 10.422, 22.704], [2.573, 8.848, 17.556], [5.867, 3.424, 22.884], [3.377, 1.675, 24.662], [8.596, 6.933, 22.694], [9.862, 1.337, 16.049], [0.622, 6.927, 22.895], [3.357, 3.344, 20.478], [1.606, 6.06, 17.286], [4.974, 3.347, 19.213], [3.378, 8.666, 24.65], [7.336, 6.924, 24.276], [9.203, 6.023, 18.589], [10.003, 5.179, 23.181], [10.174, 3.482, 19.225], [3.402, 4.302, 16.087], [7.331, 3.428, 24.276], [3.344, 6.904, 22.702], [2.883, 6.658, 20.644], [2.076, 7.787, 15.887], [10.003, 8.674, 23.193], [3.337, 10.428, 22.705], [3.338, 3.415, 22.696], [3.376, 5.162, 24.656], [10.003, 1.676, 23.188], [0.936, 1.677, 24.718], [0.933, 5.177, 24.714], [7.334, 10.426, 24.284], [8.717, 6.899, 20.465], [6.918, 7.159, 19.297], [0.615, 3.426, 22.898], [2.088, 10.422, 24.294], [6.187, 8.672, 24.708], [0.616, 10.424, 22.91], [8.54, 3.566, 20.517], [5.875, 1.429, 19.312], [6.182, 5.175, 24.705], [8.185, 2.951, 16.456], [8.623, 5.183, 24.647], [9.517, 3.012, 14.879], [2.986, 0.127, 20.651], [7.511, 4.007, 18.77], [1.329, 0.004, 19.53], [2.086, 6.918, 24.287], [0.59, 5.41, 18.897], [1.929, 1.899, 21.087], [4.746, 1.676, 23.186], [1.154, 7.102, 19.847], [6.184, 1.681, 24.709], [4.49, 1.564, 21.048], [9.511, 8.688, 21.23], [4.754, 8.67, 23.183], [8.197, 4.892, 17.064], [5.862, 10.425, 22.9], [2.207, 2.707, 18.76], [2.087, 3.422, 24.285], [5.868, 6.921, 22.885], [4.481, 5.149, 21.036], [8.914, 8.263, 15.23], [5.593, 8.84, 17.423], [0.001, 8.365, 15.679], [2.752, 8.928, 14.455], [8.161, 4.759, 14.753], [7.456, 8.588, 18.053], [4.746, 5.508, 16.027], [8.354, 9.686, 14.428], [5.467, 0.444, 11.866], [8.559, 1.153, 17.162], [0.748, 1.823, 19.526], [8.014, 7.36, 16.509], [6.744, 0.66, 13.034], [0.94, 3.386, 14.58], [8.214, 9.948, 16.835], [1.856, 2.561, 11.996], [2.034, 4.828, 20.3], [1.566, 4.73, 15.735], [9.86, 1.638, 21.059], [7.299, 5.242, 20.879], [5.391, 5.432, 14.589], [6.919, 9.974, 19.549], [7.388, 1.809, 20.549], [3.96, 7.024, 16.176], [10.239, 4.519, 16.555], [4.248, 0.051, 19.024], [9.422, 0.976, 18.69], [4.106, 8.636, 18.486]]}, "structure_after_r2SCAN": {"cell_angstrom": [10.5, 10.5, 30.0], "elements": "Si Si Si O Si O Si O O O O Si Si Si Si O O Si O Si Si O O Si O Si O O Si O O Si O Si O Si Si O Si Si Si O O O O O O O O Si O O O O Si O O O O O O O O O O O O O O O O O O Hf Hf O O O O O O O O O Hf O O O O O O O O Hf O O O Hf O Hf O O Hf O Hf Hf Hf O O O Hf O O Hf Hf O O Hf O O Hf Hf O O O Hf Hf O O Hf Hf O Hf O O O O Hf Hf O O Hf O O V O O O O Ta V O V V Ta O O O O O O Ta O O O O O O O O O Ta", "tags": "1011110001110111010111011010011010000100011100000101010010010000010101112111121121112221222121112212112211222222221122221121211112112121121212211111111111111111111111111111", "positions_angstrom": [[3.005, 6.579, 11.458], [4.583, 10.281, 6.201], [5.816, 5.923, 11.222], [9.304, 10.287, 12.188], [9.777, 10.362, 10.663], [8.331, 3.939, 10.17], [7.96, 3.932, 8.587], [3.571, 0.845, 5.443], [2.392, 4.998, 7.705], [4.341, 9.706, 12.601], [6.02, 6.748, 9.826], [8.185, 5.784, 13.382], [2.43, 1.911, 5.96], [1.872, 1.086, 11.187], [4.591, 3.184, 10.443], [3.014, 0.87, 10.03], [4.439, 0.126, 7.804], [1.818, 3.974, 11.288], [9.932, 1.533, 7.46], [9.434, 4.86, 10.915], [8.348, 0.456, 13.283], [4.522, 6.495, 11.984], [4.771, 2.489, 8.982], [2.802, 9.256, 12.87], [5.608, 4.369, 10.803], [3.667, 1.329, 8.606], [3.099, 6.487, 9.834], [2.744, 3.464, 5.532], [8.448, 7.494, 6.758], [8.764, 7.27, 13.839], [1.931, 0.002, 12.354], [3.612, 7.319, 6.488], [2.148, 5.338, 12.098], [7.721, 10.218, 6.02], [0.664, 5.128, 5.839], [2.115, 6.365, 8.537], [6.062, 6.389, 8.227], [8.755, 1.955, 13.633], [2.249, 4.91, 6.08], [8.604, 1.15, 8.313], [9.87, 1.815, 5.856], [3.087, 3.783, 10.302], [10.112, 8.845, 10.241], [9.102, 6.392, 10.435], [9.361, 3.34, 5.518], [0.924, 1.578, 5.391], [7.606, 2.42, 8.128], [9.434, 7.773, 8.036], [8.337, 8.736, 5.718], [9.926, 7.434, 9.507], [4.711, 6.505, 7.366], [4.786, 2.07, 11.638], [7.852, 10.403, 7.632], [5.847, -0.134, 10.431], [9.651, 4.77, 6.262], [9.295, 4.494, 7.834], [0.718, 6.544, 9.24], [6.132, 10.405, 5.674], [3.072, 6.178, 5.432], [9.271, 4.884, 12.545], [4.128, 8.732, 5.902], [7.008, 7.414, 7.452], [8.808, 6.131, 5.928], [6.715, 4.896, 8.216], [2.352, 7.602, 7.498], [0.523, 0.822, 10.379], [8.712, 0.802, 5.276], [2.385, 7.97, 11.97], [2.51, 1.845, 7.587], [8.662, 0.674, 9.836], [6.989, 6.042, 12.337], [0.38, 4.223, 10.586], [8.213, 2.019, 24.776], [5.563, 5.584, 19.514], [8.292, 10.734, 20.551], [3.336, 9.006, 20.76], [1.394, 6.24, 14.785], [8.183, 3.77, 22.822], [6.445, 1.831, 17.769], [8.702, 9.107, 19.078], [0.528, 9.005, 24.85], [5.876, 5.667, 17.296], [9.467, 5.602, 21.17], [3.901, 7.086, 19.16], [4.337, 5.507, 23.306], [8.216, 9.011, 24.786], [8.18, 10.758, 22.83], [2.402, 9.029, 17.549], [5.457, 3.76, 23.01], [2.967, 2.011, 24.788], [8.186, 7.269, 22.82], [9.535, 1.599, 16.252], [0.213, 7.263, 23.02], [2.99, 3.696, 20.592], [1.49, 6.228, 17.418], [4.624, 3.696, 19.343], [2.968, 9.002, 24.776], [6.927, 7.26, 24.402], [8.936, 6.363, 18.674], [9.593, 5.515, 23.307], [9.812, 3.815, 19.384], [3.237, 4.403, 16.238], [6.921, 3.765, 24.402], [2.934, 7.24, 22.828], [2.555, 7.006, 20.747], [1.969, 7.874, 15.911], [9.593, 9.01, 23.319], [2.927, 10.764, 22.831], [2.928, 3.751, 22.822], [2.966, 5.498, 24.782], [9.593, 2.013, 23.314], [0.526, 2.013, 24.844], [0.523, 5.513, 24.84], [6.924, 10.762, 24.41], [8.368, 7.214, 20.56], [6.633, 7.473, 19.356], [0.205, 3.762, 23.024], [1.678, 10.758, 24.419], [5.777, 9.008, 24.834], [0.206, 10.76, 23.036], [8.183, 3.884, 20.658], [5.512, 1.757, 19.446], [5.772, 5.511, 24.831], [7.869, 3.256, 16.551], [8.213, 5.519, 24.773], [9.299, 3.214, 15.032], [2.621, 0.458, 20.768], [7.21, 4.343, 18.904], [0.998, 0.342, 19.603], [1.676, 7.254, 24.413], [0.313, 5.693, 18.974], [1.559, 2.239, 21.187], [4.336, 2.012, 23.312], [0.86, 7.428, 19.88], [5.774, 2.018, 24.835], [4.105, 1.903, 21.17], [9.109, 9.008, 21.337], [4.344, 9.006, 23.309], [7.947, 5.148, 17.205], [5.452, 10.761, 23.025], [1.806, 3.108, 18.869], [1.677, 3.758, 24.411], [5.459, 7.257, 23.011], [4.119, 5.486, 21.156], [8.84, 8.347, 15.19], [5.294, 9.075, 17.522], [-0.127, 8.378, 15.791], [2.46, 9.01, 14.41], [8.09, 5.001, 14.795], [7.198, 8.877, 18.053], [4.581, 5.57, 16.028], [8.462, 9.893, 14.542], [5.396, 0.401, 11.835], [8.157, 1.502, 17.306], [0.373, 2.149, 19.645], [7.81, 7.701, 16.49], [6.79, 0.459, 12.883], [0.742, 3.483, 14.797], [7.689, 10.363, 16.925], [1.773, 2.51, 11.973], [1.67, 5.18, 20.476], [1.388, 4.839, 15.932], [9.495, 1.957, 21.182], [6.927, 5.574, 20.998], [5.284, 5.286, 14.64], [6.546, 10.292, 19.631], [7.016, 2.133, 20.688], [3.835, 7.111, 15.983], [10.031, 4.744, 16.754], [3.864, 0.409, 19.126], [9.036, 1.312, 18.828], [3.844, 8.991, 18.624]]}, "run_times": ["melt and quench of 2 cells with the learned potential PET-MAD, 64 runs (172 atoms): 1,992 to 7,139 s each on 4 vCPUs (AMD EPYC, Intel Xeon).", "r²SCAN relaxation, 128 runs (172 atoms): 123 to 1,000 s each on 16 vCPUs (AMD EPYC, Intel Xeon).", "HSE06 single point, 4 runs (172 atoms): 624 to 1,039 s each on 16 vCPUs (AMD EPYC, Intel Xeon)."]}